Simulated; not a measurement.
{"formula": "Zr4Cr4Si7", "space_group": "I4/mmm", "property": "Bader charges", "method": {"name": "r²SCAN, with Bader's analysis of the density", "program": "our DFT code", "known_error": "In our tests on over 100 crystals, our DFT code's and VASP's mean charges of an element differed by 0.01 e in the median, and by about 0.3 e at most, in perchlorates, where our DFT code's match a calculation with all the electrons."}, "notes": ["Sites are numbered by element in the order of the structure's list, and are given only where an element's atoms differ by 0.05 e or more.", "A Bader charge is not an oxidation state: in a salt it's usually smaller, and in an alloy it also counts how the atoms share the space.", "Our own script averages the atoms' charges, and gives any maximum of the density on a bond between two like atoms of a non-metal or metalloid to those atoms.", "Electrons between the atoms, as in an electride, count as an atom's unless the density has a maximum there.", "The remaining notes are on the crystal's structure and ground state.", "r²SCAN puts the magnetic metals Cr, Fe and Co too low in energy beside many of their compounds, so one that has been made can seem unstable, most of all where that element is among its competing phases.", "r²SCAN can give a metal moments that are too large, or that the real one lacks, and can choose the wrong order."], "values": {"mean_charges_e": {"Zr": 1.43, "Cr": 0.41, "Si": -1.05}, "charges_of_unlike_sites_e": {"Si1": -1.43, "Si2": -1.36, "Si3": -0.45, "Si4": -1.14}, "mean_basin_volumes_Å3": {"Zr": 14.2, "Cr": 11.3, "Si": 18.2}}, "structure": {"cell": {"a": 13.378, "c": 5.129}, "sites": [["Zr", "8h", 0.3636, 0.3636, 0], ["Zr", "8i", 0.1944, 0, 0], ["Cr", "16k", 0.1479, 0.6479, 0.25], ["Si", "4e", 0, 0, 0.2494], ["Si", "8h", 0.2056, 0.2056, 0], ["Si", "8i", 0.4113, 0, 0], ["Si", "8j", 0.2115, 0.5, 0]], "relaxed_in": "r²SCAN", "starting_structure": "a calculated one from the Materials Cloud three-dimensional crystals database, as copied in the data set Massive Atomic Diversity"}, "ground_state": {"method": "r²SCAN", "program": "our DFT code", "energy_above_hull_meV_per_atom": 26, "magnetic_order": "antiferromagnetic"}, "run_times": {"this_property": ["Our DFT code, r²SCAN single point with Bader charges (60 atoms, 108 k-points, spin-polarised): 2.9 min on 16 vCPUs (AMD EPYC)."]}}